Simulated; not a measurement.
{"formula": "AcFePH", "space_group": "P4/nmm", "property": "plasma frequency and Fermi velocity", "method": {"name": "r²SCAN", "program": "The DFT code and BoltzTraP2 26.3.1", "known_error": "In our tests on 28 metals, its plasma frequencies missed the measured ones by 13% in the median and were mostly too high, most of all in the magnets Fe and FeSn, at 1.7 and 2.6 times the measured."}, "notes": ["BoltzTraP2 interpolated the bands from 2295 irreducible k-points. The sums over the Fermi surface are at 300 K, without spin–orbit coupling. The plasma frequency is Drude's, unscreened. All electrons are taken to have one mean free path λ, which isn't calculated. Correlations that make electrons heavier are left out.", "These are the figures of the magnetic order that is given, and can change much with that order.", "The remaining notes are on the crystal's structure and ground state.", "In square sheets of Fe in tetrahedra, r²SCAN gives moments that are too large, and often a gap. Real crystals with such sheets are mostly metals, with smaller moments or, as in FeSe and LiFeAs, no magnetic order.", "r²SCAN can give a metal moments that are too large, or that the real one lacks, and can choose the wrong order.", "r²SCAN puts the magnetic metals Cr, Fe and Co too low in energy beside many of their compounds, so this crystal's energy above the hull may be too high."], "caution": "Some of these results are doubtful; see the notes after them.", "structure": {"origin_choice": 2, "cell": {"a": 3.936, "c": 8.998}, "sites": [["Ac", "2c", 0.25, 0.25, 0.3166], ["Fe", "2a", 0.75, 0.25, 0], ["P", "2c", 0.25, 0.25, 0.8415], ["H", "2b", 0.75, 0.25, 0.5]], "relaxed_in": "r²SCAN", "starting_structure": "a calculated one from the Alexandria database"}, "values": {"plasma_frequency_eV": 1.2, "rms_fermi_velocity_1e5_m_per_s": 3.12, "resistivity_times_mean_free_path_1e-16_ohm_m2": 113, "lowest_plasma_frequency_eV": 1.03, "highest_plasma_frequency_eV": 1.27, "resistivity_times_mean_free_path_along_best_axis_1e-16_ohm_m2": 96.0, "resistivity_times_mean_free_path_along_worst_axis_1e-16_ohm_m2": 174, "spin_polarisation_of_current_percent": -18}, "ground_state": {"method": "r²SCAN", "program": "dft", "energy_above_hull_meV_per_atom": 43, "magnetic_order": "ferromagnetic", "kind_of_order_is_decided_in_this_method": false}, "notes_on_the_results": {"notes": ["The plasma frequency is 1.27 eV in the ab plane and 1.03 along c, with a root mean square of 1.20.", "The resistivity times λ is 96.0 × 10⁻¹⁶ Ω m² in the ab plane and 174 along c, with a harmonic mean of 113.", "The mean plasma frequency is 0.77 eV for the majority spin and 0.92 eV for the minority spin, which add in squares. In these sums the two spins have 0.03 and 0.07 states per eV and atom, with root-mean-square velocities of 3.57 and 2.90 × 10⁵ m/s. With one relaxation time, the current's spin polarisation is 18%, in favour of the minority spin.", "In this method it has few carriers, whose number rests on a slight overlap of the bands, so these figures are only rough.", "The remaining notes are on the crystal's structure and ground state.", "The magnetic order is undecided, since the lowest states are too close to rank with confidence."]}, "run_times": {"this_property": ["r²SCAN single point with band energies, 11 runs (8 atoms, 648 k-points, spin-polarised): from 16 s (bands at 147 k-points) to 96 s (bands at 936 k-points) on 16 vCPUs, summing to 9.4 min.", "BoltzTraP2, band interpolation and Boltzmann transport, 5 runs (8 atoms): from 3 s (10 bands, 147 irreducible k-points) to 42 s (10 bands, 2,295 irreducible k-points) on 4 vCPUs, summing to 68 s.", "Together these used 2.6 vCPU-hours."]}}